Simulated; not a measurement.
{"formula": "Ag3AuSe2", "space_group": "I4_132", "property": "band gap under pressure", "method": {"name": "r²SCAN, from cells of slightly less and more volume with the shape and atoms relaxed, at 0 K", "program": "dft", "known_error": "In our tests of r²SCAN on nine mostly stiff crystals without moments, the gap's dE/d ln V was on average 1.0 eV from the measured one and its dE/dP 7 meV per GPa, though a soft crystal's error per GPa can be many times that."}, "notes": ["The slopes leave out spin–orbit coupling, which can change them.", "The remaining notes are on the crystal's structure and ground state.", "r²SCAN puts Cu's and Ag's filled d levels too high, so such a compound's gap is typically 0.6 to 1.1 eV too narrow, and can close."], "caution": "The crystal's structure or ground state is in some doubt; see the notes after the results.", "structure": {"cell": {"a": 10.036}, "sites": [["Ag", "24f", 0.3708, 0, 0.25], ["Au", "8a", 0.125, 0.125, 0.125], ["Se", "16e", 0.2675, 0.2675, 0.2675]], "relaxed_in": "r²SCAN", "starting_structure": "a measured one from the Crystallography Open Database"}, "values": {"gap_slope_with_pressure_meV_per_GPa": 24.2, "gap_slope_with_log_volume_eV": -1.38, "least_direct_gap_slope_with_log_volume_eV": -1.38, "hydrostatic_bulk_modulus_GPa": 56.8}, "ground_state": {"method": "r²SCAN", "program": "dft", "energy_above_hull_meV_per_atom": 0, "band_gap_eV": 0.43, "band_gap_with_spin_orbit_eV": 0.45, "magnetic_order": "none"}, "notes_on_the_results": {"notes": ["With 2% less and more volume (steps of 0.02 in ln V), and the shape and atoms relaxed, the pressure changes by +1.20 and −1.07 GPa, which is a bulk modulus of 56.8 GPa.", "The r²SCAN gap changes by +29 meV when squeezed and by −26 meV when stretched, so dE/d ln V is −1.38 eV and dE/dP is 24.2 meV per GPa.", "The gap stays direct, so the least direct gap has nearly the same slope.", "The remaining notes are on the crystal's structure and ground state.", "The ground state's band edges weren't searched for again with spin–orbit coupling, so its gap with that may be too wide."]}, "run_times": {"this_property": ["r²SCAN relaxation in a fixed cell, 3 runs (24 atoms, 5×5×5 k-mesh, 4 steps): 37 to 41 s each on 16 vCPUs (AMD EPYC), summing to 2.0 min.", "r²SCAN single point with band energies, 3 runs (24 atoms, 4×4×4 k-mesh, bands at 7 k-points): 38 to 46 s each on 4 vCPUs (AMD EPYC), summing to 2.1 min.", "Together these used 40 vCPU-minutes."]}}